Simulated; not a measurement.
{"formula": "TmFeO3", "space_group": "P6_3cm", "property": "electric field gradients and quadrupole couplings", "method": {"name": "r²SCAN+U (U = 2.5 eV on Fe)", "program": "our DFT code", "known_error": "In our tests on 74 crystals, none a known magnet or with a U, 83 quadrupole couplings lay typically 10% from the measured ones, but small ones can be far off, and in four salts with nearly degenerate d orbitals Fe's Mössbauer splittings were mostly 1.6 to 3 times too large."}, "notes": ["The gradients are for atoms at rest. Vzz is the tensor's principal value of largest size. A coupling is the size of eQVzz/h, for the isotope's tabulated quadrupole moment Q (Stone, IAEA, INDC(NDS)-0833, 2021). A site's number counts its element's sites in the structure's order.", "The gradients are those of the magnetic state, whose order, uneven filling of the orbitals or slight distortion can give a site a gradient or an asymmetry that the structure's symmetry forbids. Where it makes a site's atoms differ, the largest is given. An NQR line leaves out the hyperfine field of that order, which would split it.", "Any hyperfine field from the 4f moments of Tm is left out.", "The remaining notes are on the crystal's structure and ground state.", "Tm is calculated as trivalent, with its 4f electrons held in the core, so their moment and levels are left out. Its PAW file is pslibrary's, regenerated with an added f projector that was set by agreement with VASP.", "Tm's empty 4f level may really lie below the conduction band, and narrow the gap.", "In our tests on oxides, the gap in r²SCAN with a U missed measured ones by 0.5 eV on average, and was about as often too wide as too narrow.", "r²SCAN+U can choose the wrong magnetic order, or give one to a crystal that really has none."], "caution": "Some of these results are doubtful; see the notes after them.", "values": {"sites": {"Tm1": {"Vzz_1e21_V_per_m2": null}, "Tm2": {"Vzz_1e21_V_per_m2": null}, "Fe": {"Vzz_1e21_V_per_m2": -10.7, "asymmetry": 0.19}, "O1": {"Vzz_1e21_V_per_m2": -7.04, "asymmetry": 0.15, "Vzz_axis": "along c", "isotope": "17O", "quadrupole_coupling_size_MHz": 4.36, "highest_NQR_line_MHz": 1.3}, "O2": {"Vzz_1e21_V_per_m2": -6.89, "asymmetry": 0.16, "Vzz_axis": "along c", "isotope": "17O", "quadrupole_coupling_size_MHz": 4.26, "highest_NQR_line_MHz": 1.27}, "O3": {"Vzz_1e21_V_per_m2": 2.29, "asymmetry": 0.41, "Vzz_axis": "towards a neighbouring Fe", "isotope": "17O", "quadrupole_coupling_size_MHz": 1.42, "highest_NQR_line_MHz": 0.413}, "O4": {"Vzz_1e21_V_per_m2": 2.22, "asymmetry": 0.3, "Vzz_axis": "along c (towards a neighbouring Fe)", "isotope": "17O", "quadrupole_coupling_size_MHz": 1.37, "highest_NQR_line_MHz": 0.405}}}, "structure": {"cell": {"a": 5.985, "c": 11.676}, "sites": [["Tm", "2a", 0, 0, 0], ["Tm", "4b", "1/3", "2/3", 0.0437], ["Fe", "6c", 0.3339, 0, 0.2756], ["O", "2a", 0, 0, 0.2999], ["O", "4b", "1/3", "2/3", 0.2552], ["O", "6c", 0.3049, 0, 0.1101], ["O", "6c", 0.3615, 0, 0.4398]], "relaxed_in": "r²SCAN+U (U = 2.5 eV on Fe)", "starting_structure": "a calculated one from the Materials Project"}, "ground_state": {"method": "r²SCAN+U", "program": "our DFT code", "energy_above_hull_meV_per_atom": 5, "magnetic_order_without_4f_moments": "antiferromagnetic", "kind_of_order_is_decided_in_this_method": false}, "notes_on_the_results": {"notes": ["In 10²¹ V/m², Vzz comes out as +4.42 (asymmetry 0.05) at Tm1 and +17.4 (asymmetry 0.01) at Tm2. That isn't given as a value, since the 4f electrons are frozen as a round shell, which leaves out their own gradient.", "By Löwdin's projections, O1's p orbital along the axis of Vzz holds 1.79 electrons, and the two across it 1.69 each on average; O2's p orbital along the axis of Vzz holds 1.79 electrons, and the two across it 1.69 each on average; O3's p orbital along the axis of Vzz holds 1.67 electrons, and the two across it 1.70 each on average. These counts move charge from anions to cations, so they compare only between sites with like neighbours, and to about 0.03 electron. In our tests an imbalance of under 0.2 electron followed the gradient poorly.", "The remaining notes are on the crystal's structure and ground state.", "The crystal lies 5 meV per atom above another structure of this formula, a measured one (COD 2107088) in space group Pnma.", "The magnetic order is undecided, since the lowest states are too close to rank with confidence.", "In rougher runs, whose k-points may differ, another magnetic order lies only 0.1 meV per Fe above the one that is given, and has a gap in r²SCAN+U that is about 0.4 eV narrower.", "A non-collinear magnetic order, of which none was calculated, is likely to be lower.", "In its magnetic order, a distortion shifts atoms by up to 0.02 Å, which is averaged out in the structure that is given."]}, "run_times": {"this_property": ["Our DFT code, r²SCAN+U single point with electric field gradients (60 atoms, 60 k-points, spin-polarised): 5.2 min on 16 vCPUs (Intel Xeon).", "Our DFT code, r²SCAN+U single point (60 atoms, 60 k-points, spin-polarised): 3.6 min on 16 vCPUs (AMD EPYC).", "Together these used 2.4 vCPU-hours."]}}